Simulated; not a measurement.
{"formula": "Y4Ni4Bi3Sb5", "space_group": "P-4m2", "property": "Mössbauer parameters", "of": {"nucleus": "121Sb"}, "method": {"name": "r²SCAN", "program": "dft", "known_error": "In our tests its isomer shifts missed 16 measured ones by 0.5 mm/s on average, and its quadrupole couplings missed 83 measured ones of various elements, three of them Sb's, by 10% in the median."}, "notes": ["The parameters are for atoms at rest. Velocities are for the γ ray of 37.13 keV. The coupling is eQVzz, for the ground level's tabulated quadrupole moment Q of −543 mb (Stone, IAEA, INDC(NDS)-0833, 2021). A site's number counts its element's sites in the structure's order.", "The isomer shift is against InSb, from the density at the nucleus by a straight line that is fitted to the measured shifts of 16 sites. In our tests that line put InSb itself at +0.47 mm/s, and not at zero. How well it ranks similar crystals hasn't been tested.", "Spin–orbit coupling is left out, which can move the gradients at and beside Bi and Sb. In our tests it moved some heavy elements' by next to nothing, and Bi's in Bi₂Se₃ by over half."], "caution": "Some of these results are doubtful; see the notes after them.", "values": {"sites": {"Sb1": {"isomer_shift_mm_per_s": -1.09, "quadrupole_coupling_mm_per_s": 12.02, "Vzz_1e21_V_per_m2": -27.4, "asymmetry": 0, "Vzz_axis": "along c"}, "Sb2": {"isomer_shift_mm_per_s": 1.56, "quadrupole_coupling_mm_per_s": -1.46, "Vzz_1e21_V_per_m2": 3.33, "asymmetry": 0.01, "Vzz_axis": "along c"}, "Sb3": {"isomer_shift_mm_per_s": 1.58, "quadrupole_coupling_mm_per_s": -1.54, "Vzz_1e21_V_per_m2": 3.51, "asymmetry": 0.09, "Vzz_axis": "along c"}}, "mean_isomer_shift_mm_per_s": 1.04}, "structure": {"cell": {"a": 4.401, "c": 19.004}, "sites": [["Y", "2g", 0, 0.5, 0.1373], ["Y", "2g", 0, 0.5, 0.6334], ["Ni", "2e", 0, 0, 0.2511], ["Ni", "2f", 0.5, 0.5, 0.2511], ["Bi", "1a", 0, 0, 0], ["Bi", "1b", 0.5, 0.5, 0], ["Bi", "1c", 0.5, 0.5, 0.5], ["Sb", "1d", 0, 0, 0.5], ["Sb", "2g", 0, 0.5, 0.3187], ["Sb", "2g", 0, 0.5, 0.8165]], "relaxed_in": "r²SCAN", "starting_structure": "a guess, made by putting other elements into another crystal's structure, and relaxing or resizing it with learned potentials"}, "ground_state": {"method": "r²SCAN", "program": "dft", "energy_above_hull_meV_per_atom": 67, "magnetic_order": "none"}, "notes_on_the_results": {"notes": ["At Sb2, a coarser mesh of k-points changes the quadrupole coupling by 0.16 mm/s.", "At Sb3, a coarser mesh of k-points changes the quadrupole coupling by 0.19 mm/s.", "By Löwdin's projections, Sb1's valence shell holds 1.69 s and 3.50 p electrons, of which the p orbital along the axis of Vzz holds 1.39 electrons, and the two across it 1.05 each on average; Sb2's valence shell holds 1.57 s and 3.78 p electrons, of which the p orbital along the axis of Vzz holds 1.24 electrons, and the two across it 1.27 each on average; Sb3's valence shell holds 1.57 s and 3.79 p electrons, of which the p orbital along the axis of Vzz holds 1.24 electrons, and the two across it 1.27 each on average. These counts move charge from anions to cations, so they compare only between sites with like neighbours, and to about 0.03 electron. In our tests such counts followed large changes of a gradient, but not always those of about 10%. In a few test crystals an s electron was worth about −19 mm/s of shift, and a p electron +1."]}, "run_times": {"this_property": ["r²SCAN single point with electric field gradients (16 atoms, 512 k-points): 30 s on 16 vCPUs (AMD EPYC).", "r²SCAN single point with electric field gradients (16 atoms, 256 k-points): 1.8 min on 4 vCPUs (Intel Xeon).", "r²SCAN single point (16 atoms, 256 k-points): 3.0 min on 4 vCPUs (Intel Xeon).", "Together these used 27 vCPU-minutes."]}}